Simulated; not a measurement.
{"formula": "Cu5AgAl6", "space_group": "P2/m", "property": "relaxed structure and formation energy", "method": {"name": "r²SCAN", "program": "dft", "known_error": "On alloys and other crystals with few anions or none in our tests, it missed measured formation enthalpies by 0.05 eV per atom and volumes by 1.5% on average. Its competing phases and elements may have used any of our builds. Put on one zero, their energies agreed within 0.13 meV per atom in nine of ten, but about one magnetic run in fifty ended in another state."}, "notes": ["DFT took every step of the relaxation. No distortion of lower symmetry was looked for, except any that an order of spins or orbitals brings, so the crystal may be unstable against one.", "The hull is built from a list of measured and predicted phases of these elements, in the same method. Most of those were relaxed by a learned potential and then loosely by DFT, which in a few left the potential's cell as it was.", "In our tests the cohesive energies of 22 transition metals missed by 0.4 eV per atom on average, and a compound carries its elements' errors in proportion.", "The states at the Fermi level are averaged over about 0.1 eV.", "A label such as Cu1 counts that element's sites, in the structure's order.", "The formation energy is relative to fcc Cu, fcc Ag and fcc Al.", "Our list of phases has no other structure of this formula, so none was compared."], "caution": "Some of these results are doubtful; see the notes after them.", "values": {"formation_energy_eV_per_atom": -0.13, "energy_above_hull_meV_per_atom": 84, "cohesive_energy_eV_per_atom": 3.79, "band_gap_eV": 0.0, "states_at_fermi_level_per_eV_per_atom": 0.23, "unenhanced_sommerfeld_coefficient_mJ_per_K2_per_mol_of_atoms": 0.53, "density_g_per_cm3": 5.99, "volume_Å3_per_atom": 13.58, "magnetic_order": "none", "dimensions_of_bonding": 3, "is_polar": false, "nearest_neighbours_Å": {"Cu–Al": 2.55, "Ag–Al": 2.68}, "neighbours": {"Cu1": "8 Al (4 at 2.63 and 4 at 2.68 Å), 2 Cu at 2.67 Å and 2 Ag at 2.77 Å [cuboctahedron]", "Cu2": "8 Al at 2.57 to 2.71 Å and 4 Cu (1 at 2.67, 2 at 2.77 and 1 at 2.79 Å) [anticuboctahedron]", "Cu3": "8 Al at 2.55 to 2.68 Å, 1 Ag at 2.74 Å and 3 Cu (2 at 2.77 and 1 at 2.80 Å) [anticuboctahedron]", "Ag": "8 Al (4 at 2.68 and 4 at 2.70 Å) and 4 Cu (2 at 2.74 and 2 at 2.77 Å) [cuboctahedron]", "Al1": "6 Cu (2 at 2.60, 2 at 2.63 and 2 at 2.67 Å), 2 Ag at 2.68 Å and 4 Al (1 at 2.68, 2 at 2.80 and 1 at 2.87 Å) [cuboctahedron]", "Al2": "7 Cu at 2.55 to 2.71 Å, 1 Ag at 2.70 Å and 4 Al (2 at 2.73, 1 at 2.80 and 1 at 2.82 Å) [anticuboctahedron]"}, "lowest_mixture_of_other_formulas": [{"formula": "CuAl", "space_group": "C2/m", "share_of_atoms": 0.708, "formation_energy_eV_per_atom": -0.238, "structure_is_from": "the Materials Project"}, {"formula": "CuAl2", "space_group": "Fm-3m", "share_of_atoms": 0.188, "formation_energy_eV_per_atom": -0.211, "structure_is_from": "the Materials Project"}, {"formula": "Ag4Al", "space_group": "P2_13", "share_of_atoms": 0.104, "formation_energy_eV_per_atom": -0.062, "structure_is_by_analogy": true}], "energy_above_that_mixture_meV_per_atom": 84}, "structure": {"cell": {"a": 4.529, "b": 5.548, "c": 6.664, "beta": 103.26}, "sites": [["Cu", "1a", 0, 0, 0], ["Cu", "2m", 0.2448, 0, 0.6712], ["Cu", "2n", 0.2548, 0.5, 0.6647], ["Ag", "1b", 0, 0.5, 0], ["Al", "2j", 0.5, 0.2417, 0], ["Al", "4o", 0.2441, 0.2459, 0.3442]], "relaxed_in": "r²SCAN", "before_relaxation": {"source": "a calculated one from the Alexandria database", "space_group": "P2/m", "cell": {"a": 4.217, "b": 6.388, "c": 6.397, "beta": 100.34}, "sites": [["Cu", "1a", 0, 0, 0], ["Cu", "2m", 0.3279, 0, 0.6668], ["Cu", "2n", 0.3379, 0.5, 0.6639], ["Ag", "1b", 0, 0.5, 0], ["Al", "2j", 0.5, 0.2345, 0], ["Al", "4o", 0.1753, 0.2445, 0.3414]]}}, "notes_on_the_results": {"notes": ["The crystal's relaxation moved far from the starting structure.", "Started from a learned potential's guess instead, DFT relaxes the crystal into another form, which isn't clearly lower.", "No lower state came from starting with parallel spins."]}, "run_times": {"relaxation_and_ground_state": ["The learned potential PET-MAD, first guess at the structure, which DFT may not use (12 atoms): 14 s on 4 vCPUs (Intel Xeon).", "r²SCAN single point, 4 runs (12 atoms): from 7 s (192 k-points, light settings) to 14 s (60 k-points, spin-polarised) on 4 vCPUs (AMD EPYC), summing to 45 s.", "r²SCAN single point, 6 runs (12 atoms): from 7 s (216 k-points, spin-polarised, light settings) to 11 s (528 k-points) on 16 vCPUs (AMD EPYC), summing to 56 s.", "r²SCAN relaxation, 6 runs (12 atoms): from 13 s (240 k-points, 6 steps) to 35 s (240 k-points, 15 steps) on 16 vCPUs (AMD EPYC), summing to 2.0 min.", "r²SCAN single point with band energies (12 atoms, 270 k-points, bands at 399 k-points): 13 s on 16 vCPUs (AMD EPYC).", "Together these used 54 vCPU-minutes."]}}